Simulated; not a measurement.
{"formula": "Na3Cd2PaS6", "space_group": "C2/m", "property": "electric field gradients and quadrupole couplings", "method": {"name": "r²SCAN", "program": "dft", "known_error": "In our tests on 74 crystals, 83 quadrupole couplings of various elements lay typically 10% from the measured ones, and within 25% four times in five, though small ones can be far off."}, "notes": ["The gradients are for atoms at rest. Vzz is the tensor's principal value of largest size. A coupling is the size of eQVzz/h, for the isotope's tabulated quadrupole moment Q (Stone, IAEA, INDC(NDS)-0833, 2021). A site's number counts its element's sites in the structure's order. The gradients are calculated with harder PAW data than usual, which can change the gradients at elements other than Pa by about a tenth.", "Spin–orbit coupling is left out, which can move the gradients at and beside Pa. In our tests it moved some heavy elements' by next to nothing, and Bi's in Bi₂Se₃ by over half.", "The remaining notes are on the crystal's structure and ground state.", "Few compounds of Pa have been made, so a missing competing phase is likelier than usual.", "The gap in r²SCAN is typically 20 to 30% too narrow, by our tests.", "With spin–orbit coupling a gap in r²SCAN is usually too narrow, so it needn't be nearer the real one than the gap without."], "structure": {"cell": {"a": 6.725, "b": 11.648, "c": 7.049, "beta": 108.53}, "sites": [["Na", "2a", 0, 0, 0], ["Na", "4g", 0, 0.3294, 0], ["Cd", "4h", 0, 0.1662, 0.5], ["Pa", "2d", 0, 0.5, 0.5], ["S", "4i", 0.252, 0, 0.729], ["S", "8j", 0.2387, 0.3375, 0.7295]], "relaxed_in": "r²SCAN", "starting_structure": "a calculated one from the Alexandria database"}, "values": {"sites": {"Na1": {"Vzz_1e21_V_per_m2": -0.38, "asymmetry": 0.67, "isotope": "23Na", "quadrupole_coupling_size_MHz": 0.947, "highest_NQR_line_MHz": 0.508}, "Na2": {"Vzz_1e21_V_per_m2": -0.3, "asymmetry": 0.1, "isotope": "23Na", "quadrupole_coupling_size_MHz": 0.742, "highest_NQR_line_MHz": 0.372}, "Cd": {"Vzz_1e21_V_per_m2": 0.77, "asymmetry": 0.05}, "Pa": {"Vzz_1e21_V_per_m2": -3.72, "asymmetry": 0.21, "Vzz_axis": "at 49° to its shortest bond (to S)"}, "S1": {"Vzz_1e21_V_per_m2": -3.2, "asymmetry": 0.2, "isotope": "33S", "quadrupole_coupling_size_MHz": 5.38, "highest_NQR_line_MHz": 2.71}, "S2": {"Vzz_1e21_V_per_m2": -3.07, "asymmetry": 0.17, "isotope": "33S", "quadrupole_coupling_size_MHz": 5.16, "highest_NQR_line_MHz": 2.59}}}, "ground_state": {"method": "r²SCAN", "program": "dft", "energy_above_hull_meV_per_atom": 17, "magnetic_order": "none"}, "run_times": {"this_property": ["r²SCAN single point with electric field gradients (12 atoms, 160 k-points, 800 eV cutoff): 87 s on 4 vCPUs (Intel Xeon)."]}}